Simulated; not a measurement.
{"film": "amorphous In–Zn oxide (In:Zn = 1:3)", "defect": "an oxygen vacancy", "method": "Plane-wave PAW DFT in VASP 6.6.1, with the potentials In_d, Ga_d_GW, Zn, O and H, at 450 eV, in a periodic amorphous cell of about 72 metal atoms, made self-consistent at the one k-point (¼, ¼, ¼). Each run begins with a rough one in PBEsol, which in a charged cell gives a BRMIX warning, as it starts from neutral atoms. Every run is a single point at a structure that r²SCAN relaxed in our DFT code, in a cell that a learned potential had quenched. A defect's structure is a minimum from a search about one site. It needn't be the lowest there, nor its charge the stable one. The cell has one defect for about 100 O, and a uniform background cancels any charge. Its O are matched to the perfect film's by the least movement, which also names any vacant site, and a distance from the defect is from the nearest of that site and its H. The O K edge is the absorption of X-rays by one O's 1s electron, in the dipole approximation, as the mean of three polarisations. The cell is made self-consistent, without spin, with a whole 1s electron or half of one taken from that O and from the cell, in the meta-GGA r²SCAN or LAK. With that density held, the empty levels are found at four special k-points. A line's energy is its level, plus the cost in total energy of the whole hole in the same functional, plus one constant for each method, which puts crystalline ZnO's highest peak at 537.6 eV, the median of seven published spectra, which span 1.1 eV. Lines are Gaussians, 1 eV wide at half height, and there are no vibrations or excitations of a second electron. Everything is for 528 to 548 eV. The edge is where the cross-section first reaches 0.25 Mb, the mean energy is weighted by it, and a peak is a maximum that stands out by 3% of the highest. An initial-state shift is the depth of r²SCAN's 1s level with no hole, less the mean in the perfect cell. For that, the levels of the half of the atoms that lie furthest from the defect are aligned with the perfect cell's. The O is the hydroxyl's, or at a vacancy the one within 4 Å whose level the vacancy changes most, up or down. It's compared with the O at the same site of the perfect film. A film's spectrum would be the mean over all its O. The initial-state shifts aren't corrected for the charged defect's periodic images or background. In, Ga and Zn count as bonded to O within 2.65, 2.35 and 2.5 Å, and to H within 2.45, 2.2 and 2.25, and H to O within 1.3.", "film's_making": "The film is modelled by 7 cubic, periodic and stoichiometric cells of 153 atoms, with no surface and no hydrogen of their own. A learned potential cooled each from a melt, at 30 K/ps from 1,900 to 700 K, at no pressure. Most compositions were cooled more slowly, but those like this one then tend to crystallise. 3 more of this film's cells were dropped for beginning to crystallise. r²SCAN relaxed the cells to zero pressure, though a cube keeps a shear stress of about 1 GPa, and aged them: it put a vacancy (neutral, and +2) or a proton at each O, or a hydride beside each metal atom, relaxed, undid that and relaxed again, and kept any form that was over 0.04 eV lower with no O–O or metal–metal bond. A wider search can still find lower ones. A sputtered or ALD film isn't made so, and its structure may differ.", "known_errors": "At three sites in r²SCAN with a whole hole, a 3×3×3 mesh in place of the four k-points changed the cross-section by 1% on average, and moved the edge and peaks by at most 0.1 eV, though a faint peak can come or go. No larger cell was tried, and no second code has repeated a spectrum.", "lab_check": "Six measured peaks of crystalline β-Ga₂O₃, In₂O₃ and Mg(OH)₂ were compared with our nearest ones. On the scale that we had fixed beforehand, from the highest peaks of ZnO and MgO, r²SCAN's with a whole hole were 1.0 eV off on average, or 30% of the peaks' spacing, which misses our bar of 15%. That matched different peaks of MgO, so after seeing the spectra we set the scale here on ZnO alone. On it the miss is 0.5 eV (15%) with a whole hole in either functional, which is no fresh test. Half a hole does as well on the oxides, but gives no separate first peak in the hydroxide. The heights weren't checked, and we found no measured spectrum of a film like these or of a defect.", "series": "O K edges: oxygen vacancies in amorphous In–Zn oxide (In:Zn = 1:3)", "cell": {"name": "cell 1, site 89", "atoms_with_no_defect": "In18 Zn54 O81", "side_Å": 12.35, "film's_density_g/cm³": 6.03}, "charge": "+2", "metals_about_the_vacant_site_in_the_perfect_film": "InZn3", "atoms_within_4_Å_of_the_defect_or_described_below,_by_their_numbers_in_this_cell,_xyz_in_Å": "the vacant site: 0.00 0.00 0.00; In 9: -0.22 -0.88 -1.87; O 139: 1.77 -0.81 -0.92; Zn 63: 2.08 0.52 0.69; Zn 52: 1.17 -1.80 1.69; O 125: -2.27 -0.27 -1.70; O 73: -2.52 0.69 1.18; O 78: 0.57 0.82 -2.89; Zn 58: -1.86 -0.81 2.29; O 105: 0.01 -0.84 2.94; Zn 67: -2.82 1.33 -0.59; O 91: 2.38 2.04 -0.52; O 142: 1.76 1.56 2.35; O 95: 0.16 -3.18 1.09; O 147: -1.18 -2.83 -1.52; O 107: 2.86 -1.07 1.79; Zn 39: 1.41 2.44 -2.18; O 120: -0.88 3.31 1.11; Zn 64: 2.52 0.04 -2.69; Zn 50: -1.73 -3.29 0.26; Zn 30: -1.28 3.50 -0.87; Zn 32: -2.12 2.28 2.39; O 115: -3.02 -2.17 1.27; Zn 53: 3.49 -1.87 -0.32; Zn 49: 0.74 3.26 2.18", "O": "atom 107", "is": "the most changed O within 4 Å", "neighbours_(and_how_many_O_each_metal_has)": "Zn at 1.84 Å (3 O), Zn at 2.01 Å (4 O), Zn at 2.08 Å (4 O), Zn at 2.35 Å (5 O)", "from_the_defect_Å": 3.54, "in_the_perfect_film": "Zn at 1.88 Å (4 O), Zn at 1.91 Å (4 O), Zn at 1.96 Å (4 O)", "moved_from_there_Å": 0.23, "initial-state_shift_in_r²SCAN_eV": 0.23, "of_which_the_change_from_the_perfect_film_eV": 0.86, "absorption_in_the_perfect_film": {"cross-section_in_Mb_at_every_0.5_eV_from_528_eV": {"r²SCAN, whole hole": "0.00 0.00 0.00 0.00 0.02 0.05 0.12 0.22 0.35 0.49 0.69 0.95 1.04 0.94 0.87 0.80 0.68 0.62 0.68 0.65 0.56 0.52 0.51 0.51 0.51 0.46 0.44 0.46 0.45 0.43 0.42 0.40 0.39 0.41 0.45 0.44 0.42 0.44 0.45 0.48 0.48", "r²SCAN, half a hole": "0.00 0.00 0.01 0.02 0.06 0.10 0.17 0.26 0.34 0.47 0.70 0.92 0.97 0.97 1.01 0.95 0.80 0.81 0.85 0.79 0.72 0.66 0.64 0.64 0.59 0.55 0.56 0.57 0.56 0.54 0.49 0.45 0.47 0.51 0.51 0.49 0.49 0.49 0.54 0.55 0.50", "LAK, whole hole": "0.00 0.00 0.00 0.00 0.02 0.06 0.13 0.24 0.37 0.51 0.73 0.97 1.03 0.91 0.83 0.75 0.65 0.60 0.65 0.62 0.54 0.51 0.49 0.50 0.49 0.45 0.43 0.44 0.44 0.42 0.41 0.40 0.38 0.40 0.44 0.43 0.42 0.43 0.44 0.46 0.46"}, "peaks_in_eV_(and_Mb)": {"r²SCAN, whole hole": "533.9 (1.04), 537.1 (0.68)", "r²SCAN, half a hole": "535.0 (1.01), 536.9 (0.85), 544.7 (0.52), 547.4 (0.56)", "LAK, whole hole": "533.8 (1.04), 537.1 (0.65)"}, "edge_eV": {"r²SCAN, whole hole": 531.6, "r²SCAN, half a hole": 531.45, "LAK, whole hole": 531.55}, "mean_energy_eV": {"r²SCAN, whole hole": 538.74, "r²SCAN, half a hole": 538.87, "LAK, whole hole": 538.69}}, "absorption_with_the_defect": {"cross-section_in_Mb_at_every_0.5_eV_from_528_eV": {"r²SCAN, whole hole": "0.00 0.00 0.00 0.00 0.02 0.08 0.20 0.36 0.51 0.60 0.76 0.94 0.99 0.95 0.90 0.85 0.76 0.61 0.54 0.56 0.56 0.50 0.49 0.51 0.49 0.47 0.50 0.52 0.47 0.43 0.43 0.43 0.44 0.45 0.47 0.46 0.39 0.33 0.35 0.37 0.35", "r²SCAN, half a hole": "0.00 0.00 0.00 0.01 0.05 0.14 0.26 0.39 0.46 0.59 0.83 1.02 1.06 1.07 1.08 1.04 0.90 0.75 0.71 0.71 0.65 0.63 0.64 0.62 0.58 0.61 0.65 0.61 0.54 0.52 0.50 0.51 0.51 0.54 0.56 0.50 0.41 0.41 0.43 0.41 0.42", "LAK, whole hole": "0.00 0.00 0.00 0.00 0.03 0.11 0.23 0.38 0.49 0.58 0.75 0.92 0.97 0.94 0.88 0.81 0.71 0.57 0.51 0.54 0.53 0.48 0.46 0.49 0.47 0.46 0.49 0.51 0.45 0.41 0.41 0.41 0.43 0.44 0.45 0.45 0.37 0.32 0.34 0.37 0.35"}, "peaks_in_eV_(and_Mb)": {"r²SCAN, whole hole": "533.9 (0.99), 537.7 (0.57), 541.4 (0.53), 545.2 (0.47)", "r²SCAN, half a hole": "535.0 (1.08), 541.0 (0.65), 544.9 (0.56)", "LAK, whole hole": "534.0 (0.97), 537.7 (0.54), 541.4 (0.51), 545.2 (0.46)"}, "edge_eV": {"r²SCAN, whole hole": 531.17, "r²SCAN, half a hole": 530.95, "LAK, whole hole": 531.08}, "mean_energy_eV": {"r²SCAN, whole hole": 538.41, "r²SCAN, half a hole": 538.5, "LAK, whole hole": 538.37}}, "change_from_the_perfect_film_eV": {"edge": {"r²SCAN, whole hole": -0.43, "r²SCAN, half a hole": -0.5, "LAK, whole hole": -0.48}, "mean energy": {"r²SCAN, whole hole": -0.33, "r²SCAN, half a hole": -0.37, "LAK, whole hole": -0.32}}, "run_times": ["r²SCAN ground state, with core levels and field gradients, in VASP, 2 runs (152 to 153 atoms): 373 to 464 s each on 16 vCPUs (AMD EPYC).", "r²SCAN single point with a core hole, and its absorption at that density, in VASP, 2 runs (152 to 153 atoms): 1,309 to 1,562 s each on 16 vCPUs (AMD EPYC, Intel Xeon).", "r²SCAN single point with half a core hole, and its absorption at that density, in VASP, 2 runs (152 to 153 atoms): 824 to 1,402 s each on 16 vCPUs (AMD EPYC).", "LAK single point with a core hole, and its absorption at that density, in VASP, 2 runs (152 to 153 atoms): 1,217 to 1,629 s each on 16 vCPUs (AMD EPYC, Intel Xeon).", "LAK ground state, with core levels and field gradients, in VASP, 2 runs (152 to 153 atoms): 387 to 613 s each on 16 vCPUs (Intel Xeon)."]}